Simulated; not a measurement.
{"fragment": "COOH", "formula": "CHO2", "covered_by": "(EtCp)*, 3 in the cell, or 1.8 a nm²", "abbreviations": {"EtCp": "ethylcyclopentadienyl, C7H9"}, "face": "Ru(10-15)", "about": "Part of a network of reactions for the thermal atomic layer deposition of Ru on itself. The slab was cut from the crystal at rev-vdW-DF2's lattice (a = 2.711, c = 4.276 Å), and is 7.2 Å thick, with its lowest 50% of atoms held. It has narrow (0001) terraces, between steps of both close-packed sorts. In rev-vdW-DF2's tests of this slab with Cl, CO and an adatom, a finer k-mesh than the energies' moved an energy of adsorption by up to 0.01 eV (0.6%), a wider cell (where the site was the same) by 0.01 eV (0.6%), and more held layers by 0.13 eV (7.0%), where the percentages are of those energies' mean size.", "method": "Plane-wave PAW DFT in our DFT code. rev-vdW-DF2 made the structures and vibrations, from starts that learned potentials proposed, and r²SCAN+rVV10, optB88-vdW and RPBE are single points on those structures. optB88-vdW is close kin to rev-vdW-DF2, so their agreement shows little. RPBE has no dispersion, so it binds large fragments too weakly, to the slab and to each other. A star marks what is adsorbed. Energies are electronic, with no zero-point energy unless they say so. PET-MAD ran with D3 dispersion. The slab is Ru100, with its lowest 50 atoms held, in a cell of 1.69 nm² by 25 Å, with a dipole correction. Its k-mesh is 2×2 shifted for structures and 2×2 shifted for energies, which are extrapolated from a Gaussian smearing of 0.2 eV. Each energy had a search for lower electronic states. rev-vdW-DF2's also tested for a magnet, and the other methods have spin only where it found one. In a bond or a structure the slab's atoms are marked (s) and the layer's (l), and z is from the slab's highest atom under the layer alone. Atoms count as bonded within 1.22 times the sum of their covalent radii plus 0.1 Å, and hollows of different stacking aren't told apart. Wavenumbers are with the slab held still, so by the reduced mass the stretch of a bond to one of its atoms is too low, by up to about half where that atom is much the lighter. The layer is held still too, so the stretch of a heavy atom's bond to one of its light atoms can be several times too low. The layer's copies are spectators, and whatever the equation names is added to them. Every structure has that same count, which stay whole on the slab but are arranged anew, and its energy is taken against the layer alone, as its own search arranged it, which needn't be the lowest way. What is added can squeeze the spectators into the rest of a small cell, which can cost more than on a wide face at this coverage. Only a metal atom that is added, bare or in a complex, may bond to spectators, and not if one of its ligands is their like. Any other bond to one counts as another species, and so as another step. Whether such a layer would form, or last at a process's temperature, isn't tested here.", "the_layer_alone_in_rev-vdW-DF2": {"copies_by_their_bonds": {"C to 1 Ru (×4)": 2, "C to 1 Ru (×5)": 1}}, "known_errors": ["Against 9 binding energies of H, O and small molecules on Ru, Rh and Ir, derived from measurements, the mean absolute error was 0.33 eV (29% of the mean size) in rev-vdW-DF2, 0.49 (43%) in r²SCAN+rVV10, 0.33 (29%) in optB88-vdW and 0.29 (25%) in RPBE. In rev-vdW-DF2, all of them were too strong. RPBE's error is mostly that of NH₃ and two alkanes, which it binds too weakly or not at all. In rev-vdW-DF2, 7 differences between them of over 0.2 eV (0.61 on average) were 25% off, and 100% had the right sign. So rev-vdW-DF2 missed our pass mark (0.2 eV and 25%, with differences under 50% off and 85% right in sign). Trends between faces are barely tested. No measured case had a halogen, a precursor or a large ligand, or was on Mo or a compound.", "That check is of clean faces. Among spectators only two values were checked, water's binding among O on Ru and CO's barrier to burning among O on Rh (with 0.44 of a layer, against the measured 0.5), and the mean absolute error was 0.18 eV (20% of the mean size) in rev-vdW-DF2, 0.33 (37%) in r²SCAN+rVV10, 0.18 (21%) in optB88-vdW and 0.27 (30%) in RPBE. These are too few for a pass.", "A lower arrangement may exist. A fragment that is no step's reactant has seldom had such a start.", "Of 161 random states and tops on covered faces, a search twice as long from another seed found one lower by over 0.1 eV for 29 (18%), by 1.12 eV at most, and only a higher one for 25. It found one for 1 of the 2 that had none.", "In 14 random cases with no spin in the narrower cells, VASP's r²SCAN+rVV10 gave the saddles' heights over their two ends within 0.008 eV of this program's on average (1.0% of their mean size), and 0.04 eV at worst."], "search": "The learned potential PET-MAD relaxed 66 starts, and then 32 changes to the lowest. Some were set aside, as it bonded to a spectator (5 starts); a spectator broke up (2 starts). Another learned potential relaxed the lowest again. DFT relaxed 4 of the proposed structures.", "reaction": "2 H2O(g) + CH4(g) → COOH* + 3.5 H2(g)", "its_energy_eV": {"covered": {"rev-vdW-DF2": 0.67, "r²SCAN+rVV10": 0.76, "optB88-vdW": 0.59, "RPBE": 1.56, "range": "0.97 eV, 108% of their mean size (0.17 eV without RPBE)", "signs": "agree"}, "clean": {"rev-vdW-DF2": 0.77, "r²SCAN+rVV10": 0.87, "optB88-vdW": 0.69, "RPBE": 1.49}}, "rise_from_the_clean_face_eV": {"rev-vdW-DF2": -0.1, "r²SCAN+rVV10": -0.11, "optB88-vdW": -0.1, "RPBE": 0.07, "range": "0.18 eV, of values near zero (0.01 eV without RPBE)", "signs": "differ, but only by RPBE's"}, "in_rev-vdW-DF2": {"bonded": "O to 1 Ru; C to 1 Ru", "bonded_on_the_clean_face": "O to 1 Ru; C to 1 Ru", "bonds_to_the_slab_Å": {"O1–Ru(s)": [2.13], "C2–Ru(s)": [2.03]}, "own_bonds_Å": {"O1–C2": 1.27, "C2–O3": 1.35, "O3–H4": 0.98}, "bader_charge_e": -0.49, "bader_charges_e": {"O1": -1.11, "C2": 1.14, "O3": -1.08, "H4": 0.56}, "work_function_eV": {"the_layer_alone": 3.8, "with_it": 3.94}, "wavenumbers_cm-1": "38 95 154 234 335 461 604 692 1077 1200 1401 3516", "to_the_nearest_spectators_Å": ["O1–H(l) 2.66", "O1–H(l) 3.04", "O3–C(l) 3.83"], "structure_Å": "O1 0.00 0.00 2.01; C2 -0.48 1.16 1.81; O3 -0.46 1.96 2.91; H4 -0.82 2.82 2.60; Ru(s) -0.01 -0.68 -0.01; Ru(s) -1.26 1.73 0.03; H(l) 1.84 -1.89 2.37; H(l) -2.34 -1.89 1.57; C(l) 3.15 3.25 2.65"}, "notes": ["Some of the clean face's values are from a cell of another width."], "run_times": ["a search for a fragment's layers with the learned potential PET-MAD (260 atoms): 8,901 s on 16 vCPUs (AMD EPYC).", "anneals by molecular dynamics, and relaxations with a learned potential, and not DFT (148 atoms): 145 s on one shared H100.", "relaxations with a learned potential, and not DFT, 2 runs (148 to 152 atoms): 2 to 3 s each on one shared H100.", "rev-vdW-DF2 relaxation of a slab in our DFT code, 8 runs (148 to 152 atoms): 426 to 2,102 s each on 16 vCPUs (AMD EPYC, Intel Xeon).", "rev-vdW-DF2 single point on a slab in our DFT code, with a search for lower electronic states, 4 runs (148 to 152 atoms): 83 to 1,580 s each on 16 vCPUs (AMD EPYC, Intel Xeon).", "a search for a fragment's poses with the learned potential PET-MAD (104 atoms): 789 s on 16 vCPUs (Intel Xeon).", "a search for a fragment's poses among spectators with the learned potential PET-MAD (152 atoms): 685 s on 16 vCPUs (AMD EPYC).", "r²SCAN+rVV10 single point on a slab in our DFT code, with a search for lower electronic states, 2 runs (148 to 152 atoms): 310 to 333 s each on 16 vCPUs (AMD EPYC).", "optB88-vdW single point on a slab in our DFT code, with a search for lower electronic states, 2 runs (148 to 152 atoms): 130 to 184 s each on 16 vCPUs (AMD EPYC, Intel Xeon).", "RPBE single point on a slab in our DFT code, with a search for lower electronic states, 2 runs (148 to 152 atoms): 92 to 281 s each on 16 vCPUs (AMD EPYC, Intel Xeon).", "rev-vdW-DF2 force constants of an adsorbate by finite differences in our DFT code (152 atoms): 1,215 s on 16 vCPUs (Intel Xeon)."]}